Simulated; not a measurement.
{"formula": "HfSiO4", "space_group": "I4_1/amd", "property": "point defect", "of": {"defect": "interstitial As"}, "method": {"name": "DD-RSH-CAM supercell at one k-point, with the atoms relaxed from where r²SCAN left them after a search in PBEsol, and corrected for its size, with r²SCAN's changes of energy in a larger supercell of 252 atoms", "program": "VASP 6.6.1, with our DFT code for the band gap and the permittivities, and pydefect 0.10.1 for the correction", "known_error": "This sort of defect wasn't checked systematically, but donors' levels deeper than 0.1 eV were 0.4 eV from measured ones on average, and anion vacancies' 0.2 eV; those tests had no larger supercell and no relaxation in the hybrid. This method failed a later check on impurities of many sorts, though it would have passed without the cases in Ge. It missed 6 of 24 measured levels, and we allowed at most a fifth. With each missed one put at a band edge, it was off by 19% of the gap on average, and a guess of mid-gap by 28%. That leaves out 82 more, which it hadn't settled or hadn't been run for. Of the 17 in hosts other than Ge it missed 3, and was off by 14%, against that guess's 25%."}, "notes": ["Each charge's spin was chosen at a k-point that splits degenerate levels, and in PBEsol unless another came close there, so a higher one may be the true one. Only its likeliest places were calculated, so a lower one may have been missed. Only the nearest neighbours are listed, so longer bonds may be left out.", "The remaining notes are on the crystal's structure and ground state.", "The gap in r²SCAN is typically 20 to 30% too narrow, by our tests."], "caution": "Some of these results are doubtful; see the notes after them.", "values": {"host_band_gap_eV": 8.92, "stable_charges": [5, 3, 1, 0, -1, -3], "transition_levels": [{"charges": "+5/+3", "above_valence_band_eV": 3.2, "below_conduction_band_eV": 5.71}, {"charges": "+3/+1", "above_valence_band_eV": 4.46, "below_conduction_band_eV": 4.45}, {"charges": "+1/0", "above_valence_band_eV": 5.28, "below_conduction_band_eV": 3.64}, {"charges": "0/-1", "above_valence_band_eV": 5.47, "below_conduction_band_eV": 3.45}, {"charges": "-1/-3", "above_valence_band_eV": 6.08, "below_conduction_band_eV": 2.84}]}, "structure": {"origin_choice": 2, "cell": {"a": 6.582, "c": 5.971}, "sites": [["Hf", "4a", 0, 0.75, 0.125], ["Si", "4b", 0, 0.25, 0.375], ["O", "16h", 0, 0.0654, 0.1949]], "relaxed_in": "r²SCAN", "starting_structure": "a measured one from the Crystallography Open Database"}, "ground_state": {"method": "r²SCAN", "program": "our DFT code", "energy_above_hull_meV_per_atom": 0, "magnetic_order": "none"}, "notes_on_the_results": {"notes": ["Charges from +5 to −3 were calculated, in a supercell of 96 atoms whose images lie 11.1 Å apart. There, at one mean-value k-point, away from Γ, VASP relaxed 43 defect structures with PBEsol, and then, with r²SCAN, the best at each charge that the defect held. A relaxation stops, often at its first step in the second functional, once it is predicted to gain under 4 meV more in the first or 8 meV in the second, and that gain is counted. One that runs out of steps may have up to 50 meV left. The size correction (after Kumagai and Oba) uses a static permittivity of 11.6.", "VASP then relaxed the perfect cell and nine of the defect's structures in DD-RSH-CAM, on the same lattice. The perfect cell's atoms moved by up to 0.01 Å, which gained 0.12 eV, and the defect's structures were given the same moves beforehand. The valence-band top is the perfect cell's highest level, moved by r²SCAN's step from its k-point to the true top. The gap of 8.92 eV is DD-RSH-CAM's by our DFT code on r²SCAN's structure, less the 0.03 eV by which relaxing narrowed it at the cell's k-point. These values leave out spin–orbit coupling, which hardly changes the ground state's gap. DD-RSH-CAM's share of exact exchange falls from 100% at short range to 27% at long range, which is the inverse of the crystal's electronic permittivity, and is half way between at 0.3 Å. Where a band edge is made of d levels whose shell isn't full, DD-RSH-CAM's gap can be far too wide: by 1 to 3 eV in the monoxides from MnO to NiO (Liu et al., 2020, J. Phys.: Condens. Matter 32, 015502). In our tests it is 0.7 eV too wide in TiO₂, whose shell is empty, and in LiCoO₂, whose cobalt has no moment, it is 6.5 eV where HSE06 gives 4.2.", "With r²SCAN, VASP also relaxed the states that are stable or nearly so in a larger supercell, of 252 atoms whose images lie 14.5 Å apart, and corrected them likewise. That changed their energies by +0.44 eV at +5, +0.26 eV at +4, −0.01 eV at +3, −0.13 eV at +2, −0.10 eV at +1, −0.10 eV at 0, 0.00 eV at −1, +0.01 eV at −2 and −0.07 eV at −3. DD-RSH-CAM wasn't run in that cell, and its energies at those charges are given the same changes. A still larger cell might move a level by up to as much again, either way.", "As the Fermi level rises through the gap, the defect's charge goes from +5 to +3, then +1, then 0, then −1, then −3. (+5/+3) lies 3.20 eV above the valence-band top and 5.71 eV below the conduction-band bottom. It takes more than one electron at once (negative U), and there the charge +4 lies 0.28 eV higher. (+3/+1) lies 4.46 eV above the valence-band top and 4.45 eV below the conduction-band bottom. It takes more than one electron at once (negative U), and there the charge +2 lies 0.17 eV higher. (+1/0) lies 5.28 eV above the valence-band top and 3.64 eV below the conduction-band bottom. (0/−1) lies 5.47 eV above the valence-band top and 3.45 eV below the conduction-band bottom. (−1/−3) lies 6.08 eV above the valence-band top and 2.84 eV below the conduction-band bottom. It takes more than one electron at once (negative U), and there the charge −2 lies 0.35 eV higher.", "Counting from the valence-band top, the study from r²SCAN's energies, in HSE06's gap of 7.2 eV, has (+5/+3) at 1.75 eV; (+3/+1) at 3.21 eV; (+1/0) at 4.10 eV; (0/−1) at 4.19 eV; (−1/−3) at 5.00 eV. That puts (+5/+3) 5.49 eV, (+3/+1) 4.03 eV, (+1/0) 3.15 eV, (0/−1) 3.06 eV and (−1/−3) 2.24 eV below HSE06's conduction-band bottom.", "At a charge of −3, it has 2 Si at 2.20 to 2.49 Å, 3 Hf at 2.52 to 2.83 Å and 3 O at 2.63 to 2.67 Å, and one O atom has moved 1.4 Å away from it. At a charge of −1, it has 2 O at 2.06 to 2.09 Å and 2 Si at 2.24 to 2.28 Å. At a charge of 0, with one unpaired electron and 49% of the atoms' spin on one As, it has 2 O at 1.93 to 2.14 Å and 1 Si at 2.22 Å. At a charge of +1, it has 3 O at 1.92 to 2.13 Å and 1 Si at 2.28 Å. At a charge of +3, it has 4 O at 1.82 to 1.97 Å.", "The defect's own relaxation in DD-RSH-CAM gained 0.15 eV at +5, 0.12 eV at +4, 0.22 eV at +3, 0.20 eV at +2, 0.13 eV at +1, 0.08 eV at 0, 0.06 eV at −1, 0.05 eV at −2 and 0.13 eV at −3.", "The following capture's numbers are only for information, and aren't settled, since one of its two states isn't counted as stable. At a charge of +2 the defect can capture an electron from the conduction-band bottom, which frees 4.63 eV. The atoms then move, by 3.9 amu^½ Å in mass-weighted distance, and give 1.36 eV to phonons, so the emission peaks at 3.26 eV. Of that relaxation, 0.36 eV is the correction for the cell's size, mostly for the ions' polarisation beyond it. The motion and its forces are only those within the cell. By the forces that set off that motion, the phonons' mean energy is 66 meV, and so the Huang–Rhys factor is 21. That makes the band 0.71 eV wide at half its height in the cold, and 0.76 eV at 300 K. The two states' parabolas cross 2.0 eV up, which is the classical barrier to capture without light. Any error in DD-RSH-CAM's gap passes into these energies. This capture is at the level (+2/+1), 4.29 eV above the valence-band top and 4.63 eV below the conduction-band bottom. That isn't among the levels above, since the state at a charge of +2 misses being stable by 0.17 eV where it comes nearest. In that state, with one unpaired electron and 65% of the atoms' spin on one As and one Hf, it has 2 O at 1.83 to 1.91 Å.", "At a charge of +5 the correction for the cell's size is 4.1 eV. It takes the charge as a point, and hasn't been tested here at so high a charge, so what rests on that state is less sure than usual.", "The charge 0 is stable by only 0.09 eV, which is within this method's error, so it may not be stable at all.", "The functionals r²SCAN, HSE06 and DD-RSH-CAM agree that this defect can turn positive (a donor level) or negative (an acceptor level), and that it is stable at a charge of +5, +3, +1, 0, −1 and −3. A level counts here however deep it is, and needn't dope the crystal. Further charges may be stable in r²SCAN. Of the levels that can be compared, (+5/+3) differs most: r²SCAN, HSE06 and DD-RSH-CAM put it 24%, 26% and 36% of the way up their gaps, and differ by 12% of the gap. These results aren't independent: each hybrid starts from r²SCAN's structures and spins and tries no other charge, and r²SCAN takes HSE06's band edges.", "Across a series of dopants between the atoms in this crystal, r²SCAN, HSE06 and DD-RSH-CAM agree on the trend of the levels that all three give as values. Among 6 dopants, 15 pairs of those levels have the same charges and lie at least 5% of the gap apart in some functional, and all three put 15 of these pairs in the same order. That leaves out any level that one of them doesn't settle, on which they may agree less. On whether a dopant can turn positive, negative, both or neither anywhere in the gap, they agree for 5 of the 5 whose stable charges all three give."]}, "run_times": {"this_property": ["Our DFT code, r²SCAN DFPT permittivity and Born charges with their ground state (12 atoms, 4×4×4 k-mesh, further k-points of its own for the field's response): 7 s on 4 vCPUs (AMD EPYC 9R45).", "Our DFT code, RPA@r²SCAN dielectric matrix at one q-point with its ground state (12 atoms, 4 k-points, 1,161 empty bands, 150 eV screening cutoff): 13 s on 16 vCPUs (AMD EPYC).", "Our DFT code, DD-RSH-CAM single point (12 atoms, 45 k-points): 21 s on 16 vCPUs (AMD EPYC).", "Our DFT code, DD-RSH-CAM's screened stand-in single point with band energies (12 atoms, 45 k-points, bands at 6 k-points): 49 s on 16 vCPUs (AMD EPYC).", "Our DFT code, r²SCAN single point (12 atoms, 4×4×4 k-mesh): 4 s on 4 vCPUs (AMD EPYC 9R45).", "Our DFT code, HSE06 single point with band energies (12 atoms, 45 k-points, bands at 6 k-points): 41 s on 16 vCPUs (AMD EPYC).", "Our DFT code, r²SCAN single point with band energies (12 atoms, 192 k-points, bands at 4 k-points): 10 s on 4 vCPUs (AMD EPYC).", "Our DFT code, r²SCAN DFPT Γ-point phonons, permittivity and Born charges with their ground state (12 atoms, 4×4×4 k-mesh, further k-points of its own for the field's response): 31 s on 4 vCPUs (AMD EPYC 9R45).", "pydefect, finite-size charge corrections, 67 runs: 2 to 4 s each on 4 vCPUs, summing to 2.5 min.", "Its runs, timed or not, include those on the perfect crystal, and the semilocal search for the defect's structures."]}}